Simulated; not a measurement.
{"formula": "Cu3V2O8", "space_group": "P2_1/c", "property": "surface energy and band edges", "of": {"face": "(0 0 1)", "termination": "O (out of VO), with O at 0.74 Å, V (out of VO) at 1.29 Å and Cu at 1.54 Å beneath it as cut"}, "method": {"name": "r²SCAN on a slab", "program": "dft", "known_error": "Magnets with a gap are untested, and on ten faces of other crystals ionisation energies were on average 0.8 eV too low in r²SCAN and 0.4 eV off in HSE06, and up to 1.7 and 1.1 too low."}, "notes": ["The slab was started in the crystal's magnetic order, and no other was tried at the face.", "The band edges are the crystal's own, and leave out the face's states in the gap.", "The moments are sizes, for each element's outermost atoms, however deep those lie. Each is within a sphere whose radius is about 0.4 of its atom's shortest bond, so a change in that bond at the face changes the value by that alone.", "The cut isn't flat, but goes round some atoms.", "The slab's atoms weren't shaken in DFT, so any distortion that orders the orbitals at the face may have been missed. In our tests with a U on six faces whose ions have a choice of orbitals, shaking lowered two surface energies, by 12 and 23%.", "The slab is bare and stoichiometric. A learned potential (PET-OMat) chose its cut and starting positions, from which r²SCAN relaxed it, with its middle held. A reconstruction may have been missed.", "The remaining notes are on the crystal's structure and ground state.", "r²SCAN can choose the wrong magnetic order, or give one to a crystal that really has none."], "caution": "The crystal's structure or ground state is in some doubt; see the notes after the results.", "structure": {"cell": {"a": 6.225, "b": 7.925, "c": 6.446, "beta": 110.2}, "sites": [["Cu", "2a", 0, 0, 0], ["Cu", "4e", 0.263, 0.2434, 0.3946], ["V", "4e", 0.2543, 0.6168, 0.1466], ["O", "4e", 0.0242, 0.7374, 0.5475], ["O", "4e", 0.2313, 0.0104, 0.8595], ["O", "4e", 0.2481, 0.0046, 0.4323], ["O", "4e", 0.4939, 0.224, 0.2636]], "relaxed_in": "r²SCAN", "starting_structure": "a measured one from the Crystallography Open Database", "slab": {"atoms": 78, "thickness_A": 18.1, "surface_cell": {"a": 6.23, "b": 7.92, "gamma": 90.0}}}, "values": {"surface_energy_J_per_m2": 0.77, "ionisation_energy_eV": 7.97, "electron_affinity_eV": 6.81, "gap_at_face_eV": 0.52, "filled_surface_states_above_valence_top_eV": 0.21, "empty_surface_states_below_conduction_bottom_eV": 0.43, "tensile_surface_stress_averaged_over_directions_N_per_m": -0.5, "outer_atoms_move_out_from_slab_middle_A": {"O": 0.0}, "moment_within_spheres_of_topmost_atoms_μB": {"Cu": 0.62}, "their_moment_within_spheres_in_the_crystal_μB": {"Cu": 0.65}}, "ground_state": {"method": "r²SCAN", "program": "dft", "energy_above_hull_meV_per_atom": 1, "magnetic_order": "antiferromagnetic"}, "notes_on_the_results": {"notes": ["A calculation of the band edges in HSE06 failed, since the slab's spins changed in one of its runs.", "The cut breaks 12.2 Cu–O (1.95 to 2.33 Å) bonds per nm², besides 4.1 Cu–O (2.68 Å) contacts, for the two new faces together.", "The remaining notes are on the crystal's structure and ground state.", "Without a U, the gap in r²SCAN of a compound with moments on an open d shell can be several times too narrow."]}, "run_times": {"this_property": ["The learned potential PET-OMat, first guess at the structure, which DFT may not use (26 atoms): 11 s on 4 vCPUs (AMD EPYC).", "The learned potential PET-OMat, screening and relaxations of candidate slabs, 4 runs: from 60 s (at most 96 atoms, 1 face) to 6.8 min (at most 198 atoms, 5 faces) on 16 vCPUs (Intel Xeon), summing to 15 min.", "r²SCAN relaxation in a fixed cell, 8 runs (spin-polarised, cell with vacuum): from 8.7 min (52 atoms, 9 k-points, 5 steps) to 2.1 h (156 atoms, 9 k-points, 6 steps) on 16 vCPUs, summing to 7.0 h.", "r²SCAN single point, 15 runs (spin-polarised): from 64 s (26 atoms, 99 k-points) to 37 min (156 atoms, 9 k-points, cell with vacuum) on 16 vCPUs, summing to 2.7 h.", "r²SCAN single point with band energies, 2 runs (156 atoms, 9 k-points, bands at 14 k-points, spin-polarised, cell with vacuum): 41 to 70 min each on 32 vCPUs (AMD EPYC).", "r²SCAN single point with band energies, 3 runs (spin-polarised): from 15 s (26 atoms, 24 k-points, bands at 1 k-point) to 29 min (78 atoms, 25 k-points, bands at 20 k-points, cell with vacuum) on 16 vCPUs, summing to 52 min.", "HSE06 single point with band energies (26 atoms, 24 k-points, bands at 3 k-points, spin-polarised): 5.6 min on 16 vCPUs (AMD EPYC).", "HSE06 single point, out of memory, 2 runs (104 atoms, 4 k-points, spin-polarised, cell with vacuum): 41 to 68 s each on 16 vCPUs (AMD EPYC).", "HSE06 single point, with its SCF unconverged (104 atoms, 4 k-points, spin-polarised, cell with vacuum): 45 min on 32 vCPUs (Intel Xeon).", "HSE06 single point, with its SCF unconverged (52 atoms, 9 k-points, spin-polarised, cell with vacuum): 8.2 min on 16 vCPUs (AMD EPYC).", "HSE06 single point, 2 runs (52 atoms, 9 k-points, spin-polarised, cell with vacuum): 55 min to 2.3 h each on 16 vCPUs (AMD EPYC).", "Together these used 313 vCPU-hours.", "These runs were for 4 cuts of its faces together."]}}